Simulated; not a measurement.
{"formula": "NbCoRu2", "space_group": "P4/mmm", "property": "magnetic ordering temperature, exchange couplings and magnons", "method": {"name": "r²SCAN linear response, with a classical Monte Carlo", "program": "The DFT code and UppASD 6.0.2"}, "notes": ["The spins are turned slightly, with all the electrons free to relax, and the energy is mapped on E = −Σ J e·e over pairs of unit vectors, so a positive J favours parallel spins.", "The Curie–Weiss temperature is much rougher than an ordering temperature, and can have the wrong sign where couplings compete.", "A coupling's neighbours are the number of such pairs that an atom of its first site has, on average.", "The remaining notes are on the crystal's structure and ground state.", "r²SCAN puts the magnetic metals Cr, Fe and Co too low in energy beside many of their compounds, so one that has been made can seem unstable, most of all where that element is among its competing phases.", "r²SCAN can give a metal moments that are too large, or that the real one lacks, and can choose the wrong order."], "caution": "Some of these results are doubtful; see the notes after them.", "structure": {"cell": {"a": 3.842, "c": 3.739}, "sites": [["Nb", "1a", 0, 0, 0], ["Co", "1c", 0.5, 0.5, 0], ["Ru", "2e", 0, 0.5, 0.5]], "relaxed_in": "r²SCAN", "starting_structure": "a calculated one from the Alexandria database"}, "values": {"neel_temperature_K": 339, "mean_field_temperature_K": 428, "curie_weiss_temperature_K": -49, "model_keeps_the_order": true, "magnon_bandwidth_meV": 282, "fastest_magnon_speed_km_per_s": 78, "mean_spins_with_what_they_induce_μB": {"Co": 1.26}, "chief_couplings": [{"pair": "Co–Co", "distance_Å": 3.74, "neighbours": 2, "spins": "parallel", "J_meV": 24.7}, {"pair": "Co–Co", "distance_Å": 3.84, "neighbours": 2, "spins": "opposed", "J_meV": -11.1}, {"pair": "Co–Co", "distance_Å": 3.84, "neighbours": 2, "spins": "parallel", "J_meV": -5.1}, {"pair": "Co–Co", "distance_Å": 5.36, "neighbours": 4, "spins": "parallel", "J_meV": -1.7}, {"pair": "Co–Co", "distance_Å": 5.36, "neighbours": 4, "spins": "opposed", "J_meV": -1.0}, {"pair": "Co–Co", "distance_Å": 5.43, "neighbours": 4, "spins": "opposed", "J_meV": -5.2}, {"pair": "Co–Co", "distance_Å": 6.6, "neighbours": 8, "spins": "opposed", "J_meV": -1.6}, {"pair": "Co–Co", "distance_Å": 7.68, "neighbours": 2, "spins": "parallel", "J_meV": 2.3}, {"pair": "Co–Co", "distance_Å": 7.68, "neighbours": 2, "spins": "parallel", "J_meV": 0.2}, {"pair": "Co–Co", "distance_Å": 9.24, "neighbours": 8, "spins": "opposed", "J_meV": -1.1}]}, "ground_state": {"method": "r²SCAN", "program": "dft", "energy_above_hull_meV_per_atom": 82, "magnetic_order": "antiferromagnetic"}, "notes_on_the_results": {"notes": ["In this calculation it is a metal. The moment on Ru (0.12 μB) counts as induced, and not as a spin. Induced moments are by Hirshfeld's partitioning.", "All of one atom's couplings add up to: Co +115 meV. In such a sum each counts as positive where it favours this order. The model fades them out between 12 and 24 Å, and each sum is of the faded ones, though the chief couplings are given whole. Pairs that the crystal's symmetry relates have different couplings in this order, which no Heisenberg model on a rigid lattice would give. One cause may be that the order strains the cell, so that the pairs' lengths differ from those listed by up to 0.02 Å. The couplings are therefore averaged for all but the magnons, and then add up to: Co +111 meV. In the model, parallel spins lie 62 meV per spin above this order, with the structure held.", "In the model this order is stable against every small turn, so no spiral, canting or other order lies lower.", "The magnons are from linear spin-wave theory without anisotropy. The higher magnons would be broadened by the electrons' spin flips.", "The response is on a k-mesh of 1,000 points, with a smearing of 0.1 eV.", "A metal's distant couplings converge slowly. In our test on 142 metals of up to 16 atoms, by the force theorem, a k-mesh 1.5 times as fine, with the couplings faded out by 36 Å, changed the mean-field temperature by a median 1%. It changed those stiffnesses and magnon speeds that we would give as values by a median 3%, and one in ten by over 14%, and it reversed the order's stability against small turns in 9 of the metals.", "The remaining notes are on the crystal's structure and ground state.", "In its magnetic order, a distortion strains the crystal by up to 0.6%, which is averaged out in the structure that is given."]}, "run_times": {"this_property": ["r²SCAN single point (8 atoms, 144 k-points, spin-polarised, light settings): 10 s on 4 vCPUs (Intel Xeon).", "r²SCAN single point with exchange couplings (8 atoms, 1,000 k-points, spin-polarised): 11 min on 8 vCPUs (Intel Xeon).", "UppASD, classical Heisenberg Monte Carlo temperature scan with the model's ground state and spin waves (2 spins and 1,028 couplings per cell, supercells of some thousands of spins): 8.6 min on 2 vCPUs (AMD EPYC).", "Together these used 1.7 vCPU-hours."]}}